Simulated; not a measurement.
{"formula": "Rb2TiI4Cl2", "space_group": "C2/m", "property": "effective masses", "method": {"name": "r²SCAN+rVV10 without spin–orbit coupling or phonons, as the bare bands' conductivity masses, averaged over each edge's carriers at 300 K", "program": "The DFT code and BoltzTraP2 26.3.1", "known_error": "In our tests against HSE06 with spin–orbit coupling, r²SCAN's mean masses were 8% off for the electrons of 12 semiconductors and 13% off for the holes of nine, which were mostly too light."}, "notes": ["A carrier's mass is the harmonic mean over directions.", "The distance to the next band is the least at one k-point, among the states within 0.1 eV of the edge.", "Spin–orbit coupling on its heavy atoms can change the masses markedly.", "Values are capped at 50 mₑ. A heavier mass is only rough, and the interpolation's noise can make it far too light.", "Coordinates of k are in the reciprocal axes of the conventional cell.", "The remaining notes are on the crystal's structure and ground state.", "The gap of a halide in r²SCAN+rVV10 is typically 25 to 35% too narrow, by our tests."], "caution": "Some of these results are doubtful; see the notes after them.", "structure": {"cell": {"a": 12.638, "b": 7.92, "c": 6.361, "beta": 98.15}, "sites": [["Rb", "4i", 0.3425, 0, 0.7012], ["Ti", "2a", 0, 0, 0], ["I", "8j", 0.1019, 0.2482, 0.7942], ["Cl", "4i", 0.1412, 0, 0.2736]], "relaxed_in": "r²SCAN+rVV10", "starting_structure": "a calculated one from the Alexandria database"}, "values": {"electron_mass_mₑ": 2.7, "electron_masses_by_direction_mₑ": {"along b": 0.95, "at 12° from [10−1]": 22, "at 25° from [101]": "over 50"}, "electron_density_of_states_mass_mₑ": 5.5, "effective_density_of_conduction_states_at_300_K_per_cm3": 3.2e+20, "conduction_bottom_at": "zone-boundary point k = (1, 0, −0.5)", "distance_to_the_next_conduction_band_eV": 0.15, "hole_mass_mₑ": 1.4, "hole_masses_by_direction_mₑ": {"along b": 0.58, "at 20° from the normal to the bc plane": 4.3, "at 20° from c": 5.9}, "hole_density_of_states_mass_mₑ": 3.2, "effective_density_of_valence_states_at_300_K_per_cm3": 1.4e+20, "valence_top_at": "near k = (0.1, 0, −0.41)", "distance_to_the_next_valence_band_eV": 0.0}, "ground_state": {"method": "r²SCAN+rVV10", "program": "dft", "energy_above_hull_meV_per_atom": 26, "magnetic_order": "none"}, "notes_on_the_results": {"notes": ["Electrons, whose edge lies at the zone-boundary point k = (1, 0, −0.5): 0.95 mₑ along b, 21.9 at 12° from [10−1] and 54 at 25° from [101], with a harmonic mean of 2.70. Their density-of-states mass, with all bands and valleys, is 5.51 mₑ. At the edge's own wavevector, the next band lies 0.34 eV higher. Among the states within 0.1 eV of the edge, that vertical distance falls to about 0.15 eV.", "With spin–orbit coupling the valence top is at Γ, so the holes' masses may differ from these."]}, "run_times": {"this_property": ["r²SCAN+rVV10 single point with band energies, 5 runs (9 atoms, 30 k-points): from 12 s (bands at 57 k-points) to 27 s (bands at 320 k-points) on 16 vCPUs (Intel Xeon), summing to 1.8 min.", "r²SCAN+rVV10 single point with band energies, 2 runs (9 atoms, 30 k-points): 13 s (bands at 1 k-point) and 18 s (bands at 10 k-points) on 4 vCPUs (Intel Xeon).", "BoltzTraP2, band interpolation and Boltzmann transport (9 atoms, 7 bands, 569 irreducible k-points): 25 s on 4 vCPUs (Intel Xeon).", "Together these used 32 vCPU-minutes."]}}